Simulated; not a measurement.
{"formula": "MoO3", "space_group": "P2_1/m", "property": "point defect", "of": {"defect": "interstitial Mo"}, "method": {"name": "DD-RSH-CAM supercell at one k-point, with the atoms relaxed from where r²SCAN+rVV10 left them after a search in PBEsol, and corrected for its size", "program": "VASP 6.6.1, with our DFT code for the band gap and the permittivities, and pydefect 0.10.1 for the correction", "known_error": "This sort of defect wasn't checked systematically, but donors' levels deeper than 0.1 eV were 0.4 eV from measured ones on average, and anion vacancies' 0.2 eV; those tests had no relaxation in the hybrid."}, "notes": ["Charges from +6 to −2 were calculated, in a supercell of 72 atoms whose images lie 9.6 Å apart. There, at one mean-value k-point, away from Γ, VASP relaxed 51 defect structures with PBEsol, and then, with r²SCAN+rVV10, the best at each charge that the defect held. A relaxation stops, often at its first step in the second functional, once it is predicted to gain under 4 meV more in the first or 8 meV in the second, and that gain is counted. One that runs out of steps may have up to 50 meV left. The size correction (after Kumagai and Oba) uses a static permittivity of 6 to 29 by axis.", "Each charge's spin was chosen in PBEsol, at a k-point that splits degenerate levels, so a higher one may be the true one. Only its likeliest places were calculated, so a lower one may have been missed. Only the nearest neighbours are listed, so longer bonds may be left out.", "The remaining notes are on the crystal's structure and ground state.", "The gap in r²SCAN+rVV10 is typically 20 to 30% too narrow, by our tests."], "caution": "Some of these results are doubtful; see the notes after them.", "values": {"host_band_gap_eV": 4.67, "stable_charges": null, "transition_levels": [{"charges": "+6/+5", "above_valence_band_eV": null, "below_conduction_band_eV": null}, {"charges": "+5/+3", "above_valence_band_eV": null, "below_conduction_band_eV": null}, {"charges": "+3/+1", "above_valence_band_eV": null, "below_conduction_band_eV": null}, {"charges": "+1/-1", "above_valence_band_eV": null, "below_conduction_band_eV": null}]}, "structure": {"cell": {"a": 3.906, "b": 3.677, "c": 7.076, "beta": 103.56}, "sites": [["Mo", "2e", 0.1672, 0.25, 0.2102], ["O", "2e", 0.2275, 0.25, 0.4517], ["O", "2e", 0.5961, 0.25, 0.1778], ["O", "2e", 0.9438, 0.25, 0.8674]], "relaxed_in": "r²SCAN+rVV10", "starting_structure": "a calculated one from the Materials Project"}, "ground_state": {"method": "r²SCAN+rVV10", "program": "our DFT code", "energy_above_hull_meV_per_atom": 24, "magnetic_order": "none"}, "notes_on_the_results": {"notes": ["VASP then relaxed the perfect cell and nine of the defect's structures in DD-RSH-CAM, on the same lattice but without dispersion forces. The perfect cell's atoms moved by up to 0.10 Å, which gained 1.70 eV, and the defect's structures were given the same moves beforehand. The valence-band top is the perfect cell's highest level, moved by r²SCAN's step from its k-point to the true top. The gap of 4.67 eV is DD-RSH-CAM's by our DFT code on r²SCAN's structure, plus the 0.50 eV by which relaxing widened it at the cell's k-point. DD-RSH-CAM's share of exact exchange falls from 100% at short range to 20% at long range, which is the inverse of the crystal's electronic permittivity, and is half way between at 0.3 Å. Where a band edge is made of d levels whose shell isn't full, DD-RSH-CAM's gap can be far too wide: by 1 to 3 eV in the monoxides from MnO to NiO (Liu et al., 2020, J. Phys.: Condens. Matter 32, 015502). In our tests it is 0.7 eV too wide in TiO₂, whose shell is empty, and in LiCoO₂, whose cobalt has no moment, it is 6.5 eV where HSE06 gives 4.2.", "At a charge of +4, +2 and 0 it was run only without spin, between two states that have spin. So a lower state there may have been missed, and the level that skips it isn't settled.", "With r²SCAN+rVV10, VASP also ran the states that are stable or nearly so in a larger supercell, of 144 atoms whose images lie 12.2 Å apart, but at a charge of −2, a carrier that was held in the first cell didn't stay localised there. So they all keep the first cell's energies, of which that state's is less sure than usual.", "As the Fermi level rises through the gap, the defect's charge seems to go from +6 to +5, then +3, then +1, then −1. (+6/+5) isn't settled, and came out 1.85 eV above the valence-band top and 2.81 eV below the conduction-band bottom. (+5/+3) isn't settled, and came out 2.10 eV above the valence-band top and 2.57 eV below the conduction-band bottom. It takes more than one electron at once (negative U), and there the charge +4 lies 0.12 eV higher. (+3/+1) isn't settled, and came out 2.90 eV above the valence-band top and 1.77 eV below the conduction-band bottom. It takes more than one electron at once (negative U), and there the charge +2 lies 0.41 eV higher. (+1/−1) isn't settled, and came out 3.53 eV above the valence-band top and 1.14 eV below the conduction-band bottom. It takes more than one electron at once (negative U), and there the charge 0 lies 0.55 eV higher.", "Counting from the valence-band top, the study from r²SCAN+rVV10's energies, in HSE06's gap of 3.3 eV, has (+6/+5) at 1.10 eV; (+5/+4) at 1.39 eV; (+4/+3) at 1.49 eV; (+3/+1) at 2.17 eV; (+1/0) at 2.73 eV; (0/−1) at 2.94 eV; (−1/−2) at 3.16 eV. That puts (+6/+5) 2.19 eV, (+5/+4) 1.89 eV, (+4/+3) 1.79 eV, (+3/+1) 1.11 eV, (+1/0) 0.56 eV, (0/−1) 0.34 eV and (−1/−2) 0.12 eV below HSE06's conduction-band bottom. Not all of that study's levels are settled.", "At a charge of +3, with one unpaired electron and 73% of the atoms' spin on one Mo, it has 5 O at 1.70 to 2.06 Å. At a charge of +5, with one unpaired electron and 72% of the atoms' spin on one Mo, it has 5 O at 1.71 to 1.94 Å. At a charge of +6, it has 5 O at 1.74 to 2.03 Å. At a charge of +1, with one unpaired electron and 75% of the atoms' spin on four Mo, it has 5 O at 1.84 to 2.05 Å. At a charge of −1, with one unpaired electron and 72% of the atoms' spin on five Mo, it has 5 O at 1.83 to 2.05 Å.", "The defect's own relaxation in DD-RSH-CAM gained 0.66 eV at +6, 0.82 eV at +5, 0.39 eV at +4, 0.71 eV at +3, 0.50 eV at +2, 0.34 eV at +1, 0.28 eV at 0, 0.91 eV at −1 and 0.59 eV at −2.", "The following capture's numbers are only for information, and aren't settled, since one of its two states isn't counted as stable. At a charge of +5 the defect can capture an electron from the conduction-band bottom, which frees 2.45 eV. The atoms then move, by 6.1 amu^½ Å in mass-weighted distance, and give 1.03 eV to phonons, so the emission peaks at 1.42 eV. Of that relaxation, 0.09 eV is the correction for the cell's size, mostly for the ions' polarisation beyond it. The motion and its forces are only those within the cell. By the forces that set off that motion, the phonons' mean energy is 38 meV, and so the Huang–Rhys factor is 27. That makes the band 0.47 eV wide at half its height in the cold, and 0.59 eV at 300 K. The two states' parabolas cross 0.49 eV up, which is the classical barrier to capture without light. Any error in DD-RSH-CAM's gap passes into these energies. This capture is at the level (+5/+4), 2.22 eV above the valence-band top and 2.45 eV below the conduction-band bottom. That isn't among the levels above, since the state at a charge of +4 misses being stable by 0.12 eV where it comes nearest. In that state, it has 5 O at 1.79 to 2.12 Å.", "Where Mo has a partly filled d or f shell, its levels are less sure, since its starting structures and spins are r²SCAN's, and a hybrid too can misplace such a shell. At a charge of +1 and −1 the host's own atoms have taken moments in the hybrid, which the runs without spin lack. That can make it far too stable, so these levels and energies can't be trusted. At a charge of +6 the correction for the cell's size is 5.5 eV. It takes the charge as a point, and hasn't been tested here at so high a charge, so what rests on that state is less sure than usual.", "The remaining notes are on the crystal's structure and ground state.", "The crystal lies 24 meV per atom above another structure of this formula, in space group P2_1/c."]}, "run_times": {"this_property": ["Our DFT code, r²SCAN DFPT permittivity and Born charges with their ground state (8 atoms, 90 k-points, further k-points of its own for the field's response): 7 s on 16 vCPUs (AMD EPYC).", "Our DFT code, RPA@r²SCAN dielectric matrix at one q-point with its ground state (8 atoms, 9 k-points, 887 empty bands, 150 eV screening cutoff): 9 s on 4 vCPUs (AMD EPYC).", "Our DFT code, DD-RSH-CAM single point (8 atoms, 90 k-points): 23 s on 16 vCPUs (AMD EPYC).", "Our DFT code, DD-RSH-CAM's screened stand-in single point with band energies (8 atoms, 90 k-points, bands at 7 k-points): 50 s on 16 vCPUs (AMD EPYC).", "Our DFT code, r²SCAN single point, 2 runs (8 atoms): 6 s (90 k-points) and 10 s (384 k-points) on 4 vCPUs (AMD EPYC).", "Our DFT code, r²SCAN single point with band energies, 4 runs (8 atoms): from 7 s (90 k-points, bands at 32 k-points) to 10 s (192 k-points, bands at 4 k-points) on 4 vCPUs (AMD EPYC), summing to 33 s.", "Our DFT code, HSE06 single point with band energies (8 atoms, 90 k-points, bands at 7 k-points): 35 s on 16 vCPUs (AMD EPYC).", "Our DFT code, r²SCAN DFPT Γ-point phonons, permittivity and Born charges with their ground state (8 atoms, 90 k-points, further k-points of its own for the field's response): 23 s on 4 vCPUs (Intel Xeon 6975P-C).", "pydefect, finite-size charge corrections, 69 runs: 1 to 3 s each on 4 vCPUs, summing to 2.5 min.", "Its runs, timed or not, include those on the perfect crystal, and the semilocal search for the defect's structures."]}}